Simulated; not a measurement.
{"formula": "MgFe2O5", "space_group": "Cmcm", "property": "band gap and magnetic moments under pressure", "method": {"name": "r²SCAN+U (U = 2.5 eV on Fe), from cells of slightly less and more volume with the shape and atoms relaxed, at 0 K", "program": "dft", "known_error": "In our tests of r²SCAN on nine mostly stiff crystals without moments, the gap's dE/d ln V was on average 1.0 eV from the measured one and its dE/dP 7 meV per GPa, though a soft crystal's error per GPa can be many times that, and those tests say nothing of a magnet's slopes."}, "notes": ["The remaining notes are on the crystal's structure and ground state.", "In our tests on oxides, the gap in r²SCAN with a U missed measured ones by 0.5 eV on average, and was about as often too wide as too narrow.", "r²SCAN+U can choose the wrong magnetic order, or give one to a crystal that really has none."], "caution": "Some of these results are doubtful; see the notes after them.", "values": {"gap_slope_with_pressure_meV_per_GPa": 1.5, "gap_slope_with_log_volume_eV": -0.21, "least_direct_gap_slope_with_log_volume_eV": -0.48, "log_moment_slope_with_log_volume": 0.37, "hydrostatic_bulk_modulus_GPa": 136}, "structure": {"cell": {"a": 3.943, "b": 9.425, "c": 9.483}, "sites": [["Mg", "4c", 0, 0.2088, 0.25], ["Fe", "8f", 0, 0.1389, 0.5582], ["O", "4c", 0, 0.7818, 0.25], ["O", "8f", 0, 0.0446, 0.1146], ["O", "8f", 0, 0.3095, 0.0537]], "relaxed_in": "r²SCAN+U (U = 2.5 eV on Fe)", "starting_structure": "a calculated one from the Alexandria database"}, "ground_state": {"method": "r²SCAN+U", "program": "dft", "energy_above_hull_meV_per_atom": 156, "band_gap_eV": 0.24, "magnetic_order": "antiferromagnetic"}, "notes_on_the_results": {"notes": ["With 1% less and more volume (steps of 0.01 in ln V), and the shape and atoms relaxed, in the same magnetic order, the pressure changes by +1.39 and −1.33 GPa, which is a bulk modulus of 136 GPa. Each 1% of volume changes a by 0.34%, b by 0.34% and c by 0.31%.", "The r²SCAN+U gap changes by +2 meV when squeezed and by −2 meV when stretched, so dE/d ln V is −0.21 eV and dE/dP is 1.5 meV per GPa.", "The least direct gap changes by +5 meV when squeezed and by −5 meV when stretched, so its dE/d ln V is −0.48 eV and its dE/dP is 3.5 meV per GPa.", "The integral of the spin density's size, which is 0.99 μB per atom, changes by −0.37% when squeezed and by +0.37% when stretched, so d ln m/d ln V is 0.37.", "A slope of under 1 eV in the volume is within the method's error, so even its sign is unsure.", "The remaining notes are on the crystal's structure and ground state.", "In its magnetic order, a distortion shifts atoms by up to 0.01 Å, which is averaged out in the structure that is given."]}, "run_times": {"this_property": ["r²SCAN+U relaxation in a fixed cell, 7 runs (32 atoms, 108 k-points, spin-polarised): from 30 s (1 step) to 65 s (5 steps) on 16 vCPUs (AMD EPYC), summing to 5.9 min.", "r²SCAN+U single point with band energies, 3 runs (32 atoms, 108 k-points, spin-polarised): from 73 s (bands at 147 k-points) to 82 s (bands at 149 k-points) on 16 vCPUs (AMD EPYC), summing to 3.8 min.", "Together these used 2.6 vCPU-hours."]}}